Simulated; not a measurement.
{"formula": "Li2PaPuCl8", "space_group": "P-1", "property": "Bader charges", "method": {"name": "r²SCAN+U (U = 1 eV on Pu), with Bader's analysis of the density", "program": "our DFT code", "known_error": "In our tests on over 100 crystals, our DFT code's and VASP's mean charges of an element differed by 0.01 e in the median, and by about 0.3 e at most, in perchlorates, where our DFT code's match a calculation with all the electrons."}, "notes": ["Sites are numbered by element in the order of the structure's list, and are given only where an element's atoms differ by 0.05 e or more.", "A Bader charge is not an oxidation state: in a salt it's usually smaller, and in an alloy it also counts how the atoms share the space.", "Our own script averages the atoms' charges, and gives any maximum of the density on a bond between two like atoms of a non-metal or metalloid to those atoms.", "Electrons between the atoms, as in an electride, count as an atom's unless the density has a maximum there.", "The values leave out spin–orbit coupling.", "The remaining notes are on the crystal's structure and ground state.", "Few compounds of Pa have been made, so a missing competing phase is likelier than usual.", "A partly filled 5f shell has several states in r²SCAN, and a calculation can end in one that is up to 0.1 eV per atom above the lowest, with another gap and another ranking of the magnetic orders.", "The ground state's moments on protactinium and plutonium are the spins alone, without the orbital moments that spin–orbit coupling brings. The real moments on protactinium and plutonium, and their order, may be quite different, or they may vanish.", "r²SCAN+U can choose the wrong magnetic order, or give one to a crystal that really has none."], "caution": "The crystal's structure or ground state is in some doubt; see the notes after the results.", "structure": {"cell": {"a": 6.533, "b": 6.686, "c": 8.468, "alpha": 106.87, "beta": 90.03, "gamma": 100.66}, "sites": [["Li", "2i", 0.4546, 0.6353, 0.6775], ["Pa", "1a", 0, 0, 0], ["Pu", "1b", 0, 0, 0.5], ["Cl", "2i", 0.1103, 0.7667, 0.1871], ["Cl", "2i", 0.1197, 0.7562, 0.7026], ["Cl", "2i", 0.3753, 0.2495, 0.0597], ["Cl", "2i", 0.3925, 0.2643, 0.5476]], "relaxed_in": "r²SCAN+U (U = 1 eV on Pu)", "starting_structure": "a calculated one from the Alexandria database"}, "values": {"mean_charges_e": {"Li": 0.91, "Pa": 2.4, "Pu": 1.81, "Cl": -0.75}, "charges_of_unlike_sites_e": {"Cl1": -0.7, "Cl2": -0.76, "Cl3": -0.72, "Cl4": -0.82}, "mean_basin_volumes_Å3": {"Li": 3.7, "Pa": 20.8, "Pu": 23.1, "Cl": 36.1}}, "ground_state": {"method": "r²SCAN+U", "program": "our DFT code", "energy_above_hull_meV_per_atom": 48, "magnetic_order": "ferromagnetic", "kind_of_order_is_decided_in_this_method": false}, "notes_on_the_results": {"notes": ["The basins leave out 2% of the cell, where the density is under 0.001 electrons per bohr³.", "The remaining notes are on the crystal's structure and ground state.", "The magnetic order is undecided, since the lowest states are too close to rank with confidence.", "The ground state's Fermi level lies about 0.2 eV above a gap of about 0.4 eV, with 1 electron between them for every 12 atoms. r²SCAN puts the filled 5f levels of protactinium too high and the empty ones too low, which can close a gap, and then makes its magnetic order unreliable. Such salts are usually insulators, so the real crystal may well have a gap.", "Spin–orbit coupling takes the ground state's density of states at the Fermi level from 0.26 to 0.34 per eV per atom."]}, "run_times": {"this_property": ["Our DFT code, r²SCAN+U single point with Bader charges (12 atoms, 336 k-points, spin-polarised): 7.7 min on 16 vCPUs (Intel Xeon)."]}}